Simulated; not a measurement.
{"formula": "C3S2Cl4", "space_group": "P2_1/c", "property": "Bader charges", "method": {"name": "r²SCAN+rVV10, with Bader's analysis of the density", "program": "our DFT code", "known_error": "In our tests on over 100 crystals, our DFT code's and VASP's mean charges of an element differed by 0.01 e in the median, and by about 0.3 e at most, in perchlorates, where our DFT code's match a calculation with all the electrons."}, "notes": ["Sites are numbered by element in the order of the structure's list, and are given only where an element's atoms differ by 0.05 e or more.", "A Bader charge is not an oxidation state: in a salt it's usually smaller, and in an alloy it also counts how the atoms share the space.", "Our own script averages the atoms' charges, and gives any maximum of the density on a bond between two like atoms of a non-metal or metalloid to those atoms."], "caution": "The crystal's structure or ground state is in some doubt; see the notes after the results.", "structure": {"cell": {"a": 6.805, "b": 14.69, "c": 9.426, "beta": 123.91}, "sites": [["C", "4e", 0.0088, 0.1761, 0.2729], ["C", "4e", 0.051, 0.084, 0.3125], ["C", "4e", 0.1647, 0.693, 0.3979], ["S", "4e", 0.1073, 0.5073, 0.3478], ["S", "4e", 0.2921, 0.6021, 0.532], ["Cl", "4e", 0.1596, 0.2395, 0.9191], ["Cl", "4e", 0.2527, 0.0412, 0.5078], ["Cl", "4e", 0.2596, 0.7031, 0.9861], ["Cl", "4e", 0.4117, 0.0795, 0.1783]], "relaxed_in": "r²SCAN+rVV10", "starting_structure": "a calculated one from the Materials Cloud three-dimensional crystals database, as copied in the data set Massive Atomic Diversity"}, "values": {"mean_charges_e": {"C": 0.03, "S": 0.45, "Cl": -0.24}, "charges_of_unlike_sites_e": {"C1": 0.23, "C2": -0.08, "C3": -0.07, "Cl1": -0.13, "Cl2": -0.08, "Cl3": -0.08, "Cl4": -0.69}, "mean_basin_volumes_Å3": {"C": 9.2, "S": 22.6, "Cl": 29.2}}, "ground_state": {"method": "r²SCAN+rVV10", "program": "our DFT code", "energy_above_hull_meV_per_atom": 134, "magnetic_order": "none"}, "notes_on_the_results": {"notes": ["The basins leave out 3% of the cell, where the density is under 0.001 electrons per bohr³.", "The remaining notes are on the crystal's structure and ground state.", "In our tests on crystals of molecules, so narrow a gap in r²SCAN+rVV10 was typically 25 to 40% narrower than HSE06's, which may itself be too narrow."]}, "run_times": {"this_property": ["Our DFT code, r²SCAN+rVV10 single point with Bader charges (36 atoms, 60 k-points): 15 s on 16 vCPUs (AMD EPYC)."]}}